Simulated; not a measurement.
{"formula": "Ba6AuAs2N", "space_group": "P2_1/c", "property": "Mössbauer parameters", "of": {"nucleus": "197Au"}, "method": {"name": "r²SCAN+rVV10", "program": "dft", "known_error": "Those of linear gold(I) were 11 to 38% too small, and those of square-planar gold(III) up to 1.9 mm/s off, most of all where the measured one is near zero."}, "notes": ["Spin–orbit coupling is left out, which can move the gradients at and beside Au. In our tests it moved some heavy elements' by next to nothing, and Bi's in Bi₂Se₃ by over half.", "The line was fitted to shifts from −1.47 to +2.45 mm/s, so one outside that range may be further off."], "structure": {"cell": {"a": 7.602, "b": 8.54, "c": 12.827, "beta": 123.01}, "sites": [["Ba", "4e", 0.1379, 0.1662, 0.4381], ["Ba", "4e", 0.283, 0.7092, 0.4304], ["Ba", "4e", 0.4182, 0.0546, 0.2731], ["Au", "2a", 0, 0, 0], ["As", "4e", 0.1934, 0.1022, 0.7441], ["N", "2d", 0.5, 0, 0.5]], "relaxed_in": "r²SCAN+rVV10", "starting_structure": "a calculated one from the Alexandria database"}, "values": {"sites": {"Au": {"isomer_shift_mm_per_s": null, "quadrupole_splitting_mm_per_s": -3.84, "Vzz_1e21_V_per_m2": -35.9, "asymmetry": 0.25, "Vzz_axis": "at 55° to its shortest bond (to Ba)"}}}, "ground_state": {"method": "r²SCAN+rVV10", "program": "dft", "energy_above_hull_meV_per_atom": 80, "magnetic_order": "none"}, "notes_on_the_results": {"notes": ["The parameters are for atoms at rest. Velocities are for the γ ray of 77.3 keV. The splitting has the sign of eQVzz, for the ground level's tabulated quadrupole moment Q of +547 mb (Stone, IAEA, INDC(NDS)-0833, 2021).", "At Au the isomer shift comes out as +9.00 mm/s.", "By Löwdin's projections in the DFT code, Au's d orbitals hold 9.71 electrons, and dxy + dx²−y² − (dxz + dyz)/2 − dz² is +0.02, with z along the axis of Vzz. These counts move charge from anions to cations, so they compare only between sites with like neighbours, and to about 0.03 electron. A positive imbalance makes Vzz more positive, but uneven p orbitals, which aren't counted, often outweigh it.", "The isomer shift is against a source in Pt, from the density at the nucleus by a straight line that is fitted to the measured shifts of 12 sites. It misses those by nearly a fifth of their range, so the shift isn't given as a value."]}, "run_times": {"this_property": ["r²SCAN+rVV10 single point with electric field gradients (20 atoms, 280 k-points): 68 s on 16 vCPUs (Intel Xeon).", "r²SCAN+rVV10 single point with electric field gradients on a coarser k-mesh as a check (20 atoms, 126 k-points): 3.3 min on 4 vCPUs (Intel Xeon).", "r²SCAN+rVV10 single point (20 atoms, 126 k-points): 71 s on 16 vCPUs (Intel Xeon).", "Together these used 50 vCPU-minutes."]}}